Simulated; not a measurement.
{"formula": "Ag2Nb4O11", "space_group": "R3c", "property": "electronic permittivity and Born charges", "method": {"name": "HSE06 perturbation theory, with the ions held, on the structure from r²SCAN", "program": "dft", "known_error": "In our tests of HSE06 on 19 crystals without moments, the electronic permittivity was typically 2% from the measured one, and at worst 35% too low."}, "notes": ["The indices and the reflectance, at normal incidence, hold well below the gap and above the vibrations, and the polarisability is by Clausius and Mossotti's relation. A single permittivity is a mean over directions, and the single index and the reflectance follow from the mean electronic permittivity. The principal indices are listed lowest first, and the birefringence is their spread.", "Tensors have x along a and y in the plane of a and b, and a Born tensor is that of the atom at its site's listed position, with a row for each direction of the field. An element's sites are numbered in the structure's order.", "The structure's stability wasn't tested in HSE06.", "The remaining notes are on the crystal's structure and ground state.", "A measured crystal that otherwise matches it is reported with a distortion to a lower symmetry, which the calculated one lacks.", "r²SCAN puts Cu's and Ag's filled d levels too high, so such a compound's gap is typically 0.8 to 1.5 eV too narrow, and can close."], "caution": "The crystal's structure or ground state is in some doubt; see the notes after the results.", "values": {"electronic_permittivity": 5.45, "refractive_index": 2.34, "principal_refractive_indices": [2.332, 2.332, 2.341], "birefringence": 0.01, "reflectance_below_the_gap": 0.16, "electronic_polarisability_Å3_per_formula_unit": 29.5, "electronic_permittivity_tensor": [[5.44, 0, 0], [0, 5.44, 0], [0, 0, 5.48]], "born_charges_e": [{"site": "Ag1", "mean": 1.53, "tensor": [[1.53, -0.03, 0], [0.03, 1.53, 0], [0, 0, 1.53]]}, {"site": "Ag2", "mean": 1.53, "tensor": [[1.54, -0.11, 0], [0.11, 1.54, 0], [0, 0, 1.51]]}, {"site": "Nb1", "mean": 7.48, "tensor": [[6.97, -0.19, 0], [0.19, 6.97, 0], [0, 0, 8.5]]}, {"site": "Nb2", "mean": 7.26, "tensor": [[7.71, 0.51, -1.12], [0.41, 6.96, -0.83], [-0.28, -0.58, 7.11]]}, {"site": "O1", "mean": -2.89, "tensor": [[-3.69, 0.22, 0], [-0.22, -3.69, 0], [0, 0, -1.27]]}, {"site": "O2", "mean": -2.82, "tensor": [[-3.51, 0.2, 0], [-0.2, -3.51, 0], [0, 0, -1.42]]}, {"site": "O3", "mean": -2.88, "tensor": [[-1.52, 0.42, 0.77], [0.43, -2.35, -1.39], [0.74, -1.27, -4.78]]}, {"site": "O4", "mean": -2.99, "tensor": [[-1.73, -0.79, -0.64], [-0.74, -3.13, -1.38], [-0.59, -1.39, -4.11]]}, {"site": "O5", "mean": -3.0, "tensor": [[-4.73, 1.4, 0.09], [1.39, -3.09, 0.02], [-0.12, 0.1, -1.17]]}]}, "structure": {"cell": {"a": 6.208, "c": 37.245}, "sites": [["Ag", "6a", 0, 0, 0], ["Ag", "6a", 0, 0, 0.1585], ["Nb", "6a", 0, 0, 0.3272], ["Nb", "18b", 0.0038, 0.3663, 0.0795], ["O", "6a", 0, 0, 0.2405], ["O", "6a", 0, 0, 0.4263], ["O", "18b", 0.0356, 0.2772, 0.3634], ["O", "18b", 0.0833, 0.3878, 0.4685], ["O", "18b", 0.0856, 0.4176, 0.2484]], "relaxed_in": "r²SCAN", "starting_structure": "a calculated one from the Materials Project"}, "ground_state": {"method": "r²SCAN", "program": "dft", "energy_above_hull_meV_per_atom": 5, "magnetic_order": "none"}, "notes_on_the_results": {"notes": ["The remaining notes are on the crystal's structure and ground state.", "In a separate calculation of its elastic constants at 0 K, a strain lowered the structure's energy, so it came out mechanically unstable. These values are for it undistorted."]}, "run_times": {"this_property": ["HSE06 single point (34 atoms, 16 k-points): 24 s on 16 vCPUs (AMD EPYC).", "HSE06 DFPT permittivity and Born charges with their ground state (34 atoms, 16 k-points, further k-points of its own for the field's response): 1.9 min on 32 vCPUs (Intel Xeon).", "Together these used 68 vCPU-minutes."]}}